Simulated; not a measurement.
{"formula": "MgScInCl6", "space_group": "P-31c", "property": "relaxed structure and formation energy", "method": {"name": "r²SCAN+rVV10", "program": "dft"}, "notes": ["A learned potential took the relaxation's first steps, and DFT finished it. No distortion of lower symmetry was looked for, except any that an order of spins or orbitals brings, so the crystal may be unstable against one.", "The hull is built from a list of measured and predicted phases of these elements, in the same method. Most of those were relaxed by a learned potential and then loosely by DFT, which in a few left the potential's cell as it was.", "In our tests the cohesive energies of 22 transition metals missed by 0.4 eV per atom on average, and a compound carries its elements' errors in proportion.", "Through its 6 Cl, Mg shares edges with 3 Sc, and corners with 6 In. Through its 6 Cl, Sc shares edges with 3 Mg, and corners with 6 In. Through its 6 Cl, In shares corners with 6 Mg and 6 Sc.", "Our list of phases has no other structure of this formula, so none was compared.", "The gap of a halide in r²SCAN+rVV10 is typically 25 to 35% too narrow, by our tests."], "values": {"formation_energy_eV_per_atom": -2.069, "energy_above_hull_meV_per_atom": 16, "cohesive_energy_eV_per_atom": 3.91, "band_gap_eV": 2.72, "gap_is_direct": false, "least_direct_gap_eV": 2.82, "density_g_per_cm3": 2.66, "volume_Å3_per_atom": 27.55, "magnetic_order": "none", "dimensions_of_bonding": 3, "is_polar": false, "nearest_neighbours_Å": {"Sc–Cl": 2.49, "Mg–Cl": 2.5, "In–Cl": 3.12}, "neighbours": {"Mg": "6 Cl at 2.50 Å [MgCl₆ octahedron, angles 83 to 97°]", "Sc": "6 Cl at 2.49 Å [ScCl₆ octahedron, angles 83 to 97°]", "In": "6 Cl at 3.12 Å [InCl₆ octahedron, angles 84 to 96°]", "Cl": "1 Sc at 2.49 Å, 1 Mg at 2.50 Å and 1 In at 3.12 Å"}, "shortest_distances_of_other_pairs_Å": {"Mg–Sc": 3.74}, "lowest_mixture_of_other_formulas": [{"formula": "ScIn3Cl6", "space_group": "C2/c", "share_of_atoms": 0.37, "formation_energy_eV_per_atom": -1.614, "structure_is_by_analogy": true}, {"formula": "MgCl2", "space_group": "R-3m", "share_of_atoms": 0.333, "formation_energy_eV_per_atom": -2.229, "structure_is_from": "the Materials Project"}, {"formula": "ScCl3", "space_group": "R-3", "share_of_atoms": 0.296, "formation_energy_eV_per_atom": -2.51, "structure_is_from": "the Materials Project"}], "energy_above_that_mixture_meV_per_atom": 16}, "structure": {"cell": {"a": 6.485, "c": 13.614}, "sites": [["Mg", "2c", "1/3", "2/3", 0.25], ["Sc", "2d", "2/3", "1/3", 0.25], ["In", "2b", 0, 0, 0], ["Cl", "12i", 0.0008, 0.3738, 0.6449]], "relaxed_in": "r²SCAN+rVV10", "before_relaxation": {"source": "a calculated one from the Alexandria database", "space_group": "P-31c", "cell": {"a": 6.574, "c": 14.109}, "sites": [["Mg", "2c", "1/3", "2/3", 0.25], ["Sc", "2d", "2/3", "1/3", 0.25], ["In", "2b", 0, 0, 0], ["Cl", "12i", 0.0019, 0.3747, 0.6484]]}}, "notes_on_the_results": {"notes": ["The formation energy is relative to hcp Mg, hcp Sc (ferromagnetic in r²SCAN+rVV10, unlike the real metal; the moments lower that metal by about 40 meV per Sc atom), fcc In and Cl₂ molecules.", "The relaxed crystal is itself among the listed phases, one from Alexandria.", "No moments survive from a start with parallel spins.", "The band gap is indirect, from Γ to M. The least direct gap lies at Γ."], "on_the_method": {"known_error": "On compounds with a large volume per atom in our tests, it missed measured formation enthalpies by 0.06 eV per atom and volumes by 1.7% on average. Its competing phases and elements may have used any of our builds. Put on one zero, their energies agreed within 0.13 meV per atom in nine of ten, but about one magnetic run in fifty ended in another state."}}, "run_times": {"relaxation_and_ground_state": ["The learned potential PET-MAD, first guess at the structure, which DFT may not use (18 atoms): 11 s on 4 vCPUs (AMD EPYC).", "r²SCAN+rVV10 single point (18 atoms, 32 k-points, spin-polarised): 25 s on 4 vCPUs (Intel Xeon).", "r²SCAN+rVV10 relaxation, 2 runs (18 atoms): 5 s (108 k-points, 2 steps) and 12 s (32 k-points, 7 steps) on 16 vCPUs.", "r²SCAN+rVV10 single point with band energies, 2 runs (18 atoms, 32 k-points): 7 s (bands at 38 k-points) and 8 s (bands at 21 k-points) on 16 vCPUs.", "Together these used 11 vCPU-minutes."]}}